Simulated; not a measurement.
{"formula": "LiCeSnCl6", "space_group": "P-31c", "property": "band gap", "method": {"name": "HSE06, without phonons or spin–orbit coupling", "program": "dft", "known_error": "We have no test on such magnets, and in our tests on 44 magnetic insulators of 3d metals HSE06 missed the measured gap by 0.7 eV on average."}, "notes": ["The least direct gap is taken within one spin.", "Spin–orbit coupling, which is left out, splits a partly filled f shell, and may change this gap markedly.", "The remaining notes are on the crystal's structure and ground state.", "r²SCAN+U can choose the wrong magnetic order, or give one to a crystal that really has none."], "caution": "The crystal's structure or ground state is in some doubt; see the notes after the results.", "structure": {"cell": {"a": 6.817, "c": 12.401}, "sites": [["Li", "2c", "1/3", "2/3", 0.25], ["Ce", "2d", "2/3", "1/3", 0.25], ["Sn", "2b", 0, 0, 0], ["Cl", "12i", 0.0196, 0.3566, 0.1292]], "relaxed_in": "r²SCAN+U (U = 1 eV on Ce)", "starting_structure": "a calculated one from the Alexandria database"}, "values": {"band_gap_eV": 4.21, "gap_type": "between opposite spins", "valence_top_at": "Γ", "conduction_bottom_at": "M", "least_direct_gap_eV": 4.38, "least_direct_gap_at": "Γ", "band_gap_with_spin_orbit_eV": null, "sizes_of_the_largest_moments_within_atomic_spheres_μB": {"Ce": 0.98}}, "ground_state": {"method": "r²SCAN+U", "program": "dft", "energy_above_hull_meV_per_atom": 58, "band_gap_eV": 2.12, "band_gap_with_spin_orbit_eV": 2.05, "magnetic_order": "ferromagnetic", "kind_of_order_is_decided_in_this_method": false}, "notes_on_the_results": {"notes": ["The valence top is in the minority spin, and the conduction bottom in the other.", "HSE06 with spin–orbit coupling isn't set up here for magnets. The change that the coupling makes in r²SCAN+U would leave a gap of 4.13 eV, but what it does to this partly filled shell there needn't hold in HSE06.", "The remaining notes are on the crystal's structure and ground state.", "The magnetic order is undecided, since the lowest states are too close to rank with confidence."]}, "run_times": {"this_property": ["HSE06 single point with band energies (18 atoms, 18 k-points, bands at 2 k-points, spin-polarised): 2.7 min on 16 vCPUs (Intel Xeon)."]}}